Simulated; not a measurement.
{"material": "amorphous Ge₀.₈Hf₀.₂O₂ on GaN", "family": "amorphous insulators on GaN and silicon carbide", "design": {"channel": "GaN", "host": "Ge", "guest": "Hf", "share": 0.2, "nitrogen": 0}, "what": "one periodic stack of amorphous Ge₀.₈Hf₀.₂O₂ and GaN(0001), with two interfaces", "formula": "Ga120Hf8Ge32H18N120O89", "method": "Quenched from the melt with the learned potential PET-MAD, and partly relaxed in r²SCAN with the channel's inner planes held. The barriers use this stack's line-up, HSE06 edges for the channel, and dielectric-dependent PBE0 edges for the vibrating glass. The channel is two mirrored halves, whose backs are capped with hydrogen and face each other across a gap.", "check_against_measurements": {"summary": "Barriers for holes were compared with 18 photoemission values from three groups, mostly of simple oxides on GaN. A change of insulator within one group's values was 0.63 eV off, against 1.03 eV for predicting no change, but among the metal oxides alone it was hardly better than predicting no change. Barriers for electrons failed the same check (1.6 eV off, no better than no change), and oxynitrides, the interface's own dipole and the other properties are unchecked.", "properties": {"barrier for holes": {"bar": "missed, with an error in a change of 0.63 eV, where 0.5 was allowed and predicting no change gives 1.03", "least_change_taken_as_resolved": "0.65 eV"}}, "failed": {"barrier for electrons": "an error in a change of 1.63 eV, against a bar of 0.50 and 1.60 for predicting no change"}}, "known_limit": "Against 12 measured cases on GaN and SiC, ten of this method's conduction edges were within about 0.8 eV, as often high as low. MgO's was about 3 eV too low, and that of an oxide of Al and Ti 1.5 eV too high. So a change in the barrier for electrons between insulators was no better than predicting none.", "caveats": ["By our own rule, a cell is partly crystallised if its cations' strongest Bragg peak is over half a perfect crystal's. Glassy ones have 0.15 to 0.4 of it, and some lie between.", "The hybrid's gaps of these glasses can miss those of real films by about 2 eV either way. Silica's is 9.9 eV against a measured 8.9 (Afanas'ev and Stesmans, 2000), and MgO's barriers on GaN are 2.3 eV for holes and 0.1 for electrons, against a measured 1.2 and 2.8 (Supardan and colleagues, 2019)."], "quench_ps": 14.1, "partly_crystallised": false, "strongest_bragg_peak_of_the_cations": 0.325, "barriers_ev": {"electrons": 1.459, "holes": 1.942}, "r2scan_gap_at_one_k_point_ev": 2.33, "largest_force_left_ev_angstrom": 0.194, "structure_from_learned_potential": {"lattice_angstrom": [[9.567, 5.524, 0.0], [-9.567, 5.524, 0.0], [0.0, 0.0, 48.109]], "sites_fractional": [["Ga", 0.999, 0.5007, 0.5831], ["Ga", 0.1701, 0.831, 0.5837], ["Ga", 0.0043, 0.0066, 0.5853], ["Ga", 0.1758, 0.3374, 0.582], ["Ga", 0.3374, 0.6695, 0.5824], ["Ga", 0.3295, 0.1618, 0.583], ["Ga", 0.5053, 0.5035, 0.5814], ["Ga", 0.6706, 0.8344, 0.5827], ["Ga", 0.5044, 0.0052, 0.5842], ["Ga", 0.6729, 0.3409, 0.5824], ["Ga", 0.8364, 0.6682, 0.5835], ["Ga", 0.8302, 0.1634, 0.5837], ["N", 0.1694, 0.6661, 0.5698], ["N", 0.3349, 0.9977, 0.5694], ["N", 0.1668, 0.1679, 0.5695], ["N", 0.3386, 0.5049, 0.5689], ["N", 0.5044, 0.837, 0.5708], ["N", 0.4981, 0.3315, 0.5707], ["N", 0.6703, 0.6689, 0.5689], ["N", 0.8369, 0.9998, 0.5699], ["N", 0.6686, 0.1719, 0.5699], ["N", 0.8404, 0.5072, 0.568], ["N", 0.0074, 0.8402, 0.5716], ["N", 0.002, 0.3321, 0.5717], ["Ga", 0.1668, 0.6669, 0.5293], ["Ga", 0.3334, 0.9992, 0.5294], ["Ga", 0.1661, 0.1659, 0.5292], ["Ga", 0.334, 0.5008, 0.5287], ["Ga", 0.5008, 0.8342, 0.5297], ["Ga", 0.4994, 0.3325, 0.5295], ["Ga", 0.6677, 0.6673, 0.5289], ["Ga", 0.8344, 0.9999, 0.5295], ["Ga", 0.6666, 0.1672, 0.5294], ["Ga", 0.8345, 0.5015, 0.5286], ["Ga", 0.0014, 0.8348, 0.5302], ["Ga", 0.9999, 0.333, 0.5299], ["N", 0.0, 0.5, 0.5159], ["N", 0.1667, 0.8333, 0.5159], ["N", 0.0, 0.0, 0.5159], ["N", 0.1667, 0.3333, 0.5159], ["N", 0.3333, 0.6667, 0.5159], ["N", 0.3333, 0.1667, 0.5159], ["N", 0.5, 0.5, 0.5159], ["N", 0.6667, 0.8333, 0.5159], ["N", 0.5, 0.0, 0.5159], ["N", 0.6667, 0.3333, 0.5159], ["N", 0.8333, 0.6667, 0.5159], ["N", 0.8333, 0.1667, 0.5159], ["Ga", 0.0, 0.5, 0.4752], ["Ga", 0.1667, 0.8333, 0.4752], ["Ga", 0.0, 0.0, 0.4752], ["Ga", 0.1667, 0.3333, 0.4752], ["Ga", 0.3333, 0.6667, 0.4752], ["Ga", 0.3333, 0.1667, 0.4752], ["Ga", 0.5, 0.5, 0.4752], ["Ga", 0.6667, 0.8333, 0.4752], ["Ga", 0.5, 0.0, 0.4752], ["Ga", 0.6667, 0.3333, 0.4752], ["Ga", 0.8333, 0.6667, 0.4752], ["Ga", 0.8333, 0.1667, 0.4752], ["N", 0.1667, 0.6667, 0.4619], ["N", 0.3333, 1.0, 0.4619], ["N", 0.1667, 0.1667, 0.4619], ["N", 0.3333, 0.5, 0.4619], ["N", 0.5, 0.8333, 0.4619], ["N", 0.5, 0.3333, 0.4619], ["N", 0.6667, 0.6667, 0.4619], ["N", 0.8333, 1.0, 0.4619], ["N", 0.6667, 0.1667, 0.4619], ["N", 0.8333, 0.5, 0.4619], ["N", 0.0, 0.8333, 0.4619], ["N", 1.0, 0.3333, 0.4619], ["Ga", 0.1667, 0.6667, 0.4213], ["Ga", 0.3333, 1.0, 0.4213], ["Ga", 0.1667, 0.1667, 0.4213], ["Ga", 0.3333, 0.5, 0.4213], ["Ga", 0.5, 0.8333, 0.4213], ["Ga", 0.5, 0.3333, 0.4213], ["Ga", 0.6667, 0.6667, 0.4213], ["Ga", 0.8333, 1.0, 0.4213], ["Ga", 0.6667, 0.1667, 0.4213], ["Ga", 0.8333, 0.5, 0.4213], ["Ga", 0.0, 0.8333, 0.4213], ["Ga", 1.0, 0.3333, 0.4213], ["N", 0.0, 0.5, 0.4079], ["N", 0.1667, 0.8333, 0.4079], ["N", 0.0, 0.0, 0.4079], ["N", 0.1667, 0.3333, 0.4079], ["N", 0.3333, 0.6667, 0.4079], ["N", 0.3333, 0.1667, 0.4079], ["N", 0.5, 0.5, 0.4079], ["N", 0.6667, 0.8333, 0.4079], ["N", 0.5, 0.0, 0.4079], ["N", 0.6667, 0.3333, 0.4079], ["N", 0.8333, 0.6667, 0.4079], ["N", 0.8333, 0.1667, 0.4079], ["Ga", 0.0, 0.5, 0.3673], ["Ga", 0.1667, 0.8333, 0.3673], ["Ga", 0.0, 0.0, 0.3673], ["Ga", 0.1667, 0.3333, 0.3673], ["Ga", 0.3333, 0.6667, 0.3673], ["Ga", 0.3333, 0.1667, 0.3673], ["Ga", 0.5, 0.5, 0.3673], ["Ga", 0.6667, 0.8333, 0.3673], ["Ga", 0.5, 0.0, 0.3673], ["Ga", 0.6667, 0.3333, 0.3673], ["Ga", 0.8333, 0.6667, 0.3673], ["Ga", 0.8333, 0.1667, 0.3673], ["N", 0.1667, 0.6667, 0.354], ["N", 0.3333, 1.0, 0.354], ["N", 0.1667, 0.1667, 0.354], ["N", 0.3333, 0.5, 0.354], ["N", 0.5, 0.8333, 0.354], ["N", 0.5, 0.3333, 0.354], ["N", 0.6667, 0.6667, 0.354], ["N", 0.8333, 1.0, 0.354], ["N", 0.6667, 0.1667, 0.354], ["N", 0.8333, 0.5, 0.354], ["N", 0.0, 0.8333, 0.354], ["N", 1.0, 0.3333, 0.354], ["H", 0.3333, 1.0, 0.3328], ["H", 0.1667, 0.1667, 0.3328], ["H", 0.3333, 0.5, 0.3328], ["H", 0.5, 0.8333, 0.3328], ["H", 0.6667, 0.6667, 0.3328], ["H", 0.6667, 0.1667, 0.3328], ["H", 0.8333, 0.5, 0.3328], ["H", 0.0, 0.8333, 0.3328], ["H", 1.0, 0.3333, 0.3328], ["Ga", 0.0023, 0.5069, 0.9969], ["Ga", 0.1696, 0.8385, 0.9992], ["Ga", 0.9981, 0.9962, 0.9995], ["Ga", 0.1712, 0.3342, 0.9994], ["Ga", 0.341, 0.6744, 0.0], ["Ga", 0.3339, 0.167, 0.0], ["Ga", 0.497, 0.5001, 0.003], ["Ga", 0.6676, 0.8334, 0.0029], ["Ga", 0.504, 0.0088, 1.0], ["Ga", 0.668, 0.337, 0.0015], ["Ga", 0.829, 0.6614, 0.0002], ["Ga", 0.8354, 0.1689, 0.0006], ["N", 0.1711, 0.6714, 0.0117], ["N", 0.335, 0.0027, 0.0136], ["N", 0.1648, 0.1628, 0.013], ["N", 0.3327, 0.5049, 0.014], ["N", 0.5044, 0.8424, 0.0141], ["N", 0.4979, 0.3339, 0.0144], ["N", 0.6656, 0.6648, 0.0147], ["N", 0.8362, 0.0007, 0.014], ["N", 0.6697, 0.171, 0.0138], ["N", 0.8371, 0.4995, 0.0139], ["N", 0.9983, 0.8296, 0.0127], ["N", 0.0045, 0.3393, 0.0113], ["Ga", 0.1669, 0.6671, 0.053], ["Ga", 0.3335, 0.0003, 0.0539], ["Ga", 0.1664, 0.1659, 0.0536], ["Ga", 0.3327, 0.5007, 0.0543], ["Ga", 0.5002, 0.8348, 0.0543], ["Ga", 0.4995, 0.3329, 0.0545], ["Ga", 0.6671, 0.6662, 0.0547], ["Ga", 0.8345, 0.0005, 0.0542], ["Ga", 0.6669, 0.1668, 0.0541], ["Ga", 0.8346, 0.4999, 0.0539], ["Ga", 1.0, 0.8329, 0.0535], ["Ga", 0.001, 0.3351, 0.0528], ["N", 0.0, 0.5, 0.0673], ["N", 0.1667, 0.8333, 0.0673], ["N", 0.0, 0.0, 0.0673], ["N", 0.1667, 0.3333, 0.0673], ["N", 0.3333, 0.6667, 0.0673], ["N", 0.3333, 0.1667, 0.0673], ["N", 0.5, 0.5, 0.0673], ["N", 0.6667, 0.8333, 0.0673], ["N", 0.5, 0.0, 0.0673], ["N", 0.6667, 0.3333, 0.0673], ["N", 0.8333, 0.6667, 0.0673], ["N", 0.8333, 0.1667, 0.0673], ["Ga", 0.0, 0.5, 0.108], ["Ga", 0.1667, 0.8333, 0.108], ["Ga", 0.0, 0.0, 0.108], ["Ga", 0.1667, 0.3333, 0.108], ["Ga", 0.3333, 0.6667, 0.108], ["Ga", 0.3333, 0.1667, 0.108], ["Ga", 0.5, 0.5, 0.108], ["Ga", 0.6667, 0.8333, 0.108], ["Ga", 0.5, 0.0, 0.108], ["Ga", 0.6667, 0.3333, 0.108], ["Ga", 0.8333, 0.6667, 0.108], ["Ga", 0.8333, 0.1667, 0.108], ["N", 0.1667, 0.6667, 0.1213], ["N", 0.3333, 1.0, 0.1213], ["N", 0.1667, 0.1667, 0.1213], ["N", 0.3333, 0.5, 0.1213], ["N", 0.5, 0.8333, 0.1213], ["N", 0.5, 0.3333, 0.1213], ["N", 0.6667, 0.6667, 0.1213], ["N", 0.8333, 1.0, 0.1213], ["N", 0.6667, 0.1667, 0.1213], ["N", 0.8333, 0.5, 0.1213], ["N", 0.0, 0.8333, 0.1213], ["N", 1.0, 0.3333, 0.1213], ["Ga", 0.1667, 0.6667, 0.162], ["Ga", 0.3333, 1.0, 0.162], ["Ga", 0.1667, 0.1667, 0.162], ["Ga", 0.3333, 0.5, 0.162], ["Ga", 0.5, 0.8333, 0.162], ["Ga", 0.5, 0.3333, 0.162], ["Ga", 0.6667, 0.6667, 0.162], ["Ga", 0.8333, 1.0, 0.162], ["Ga", 0.6667, 0.1667, 0.162], ["Ga", 0.8333, 0.5, 0.162], ["Ga", 0.0, 0.8333, 0.162], ["Ga", 1.0, 0.3333, 0.162], ["N", 0.0, 0.5, 0.1753], ["N", 0.1667, 0.8333, 0.1753], ["N", 0.0, 0.0, 0.1753], ["N", 0.1667, 0.3333, 0.1753], ["N", 0.3333, 0.6667, 0.1753], ["N", 0.3333, 0.1667, 0.1753], ["N", 0.5, 0.5, 0.1753], ["N", 0.6667, 0.8333, 0.1753], ["N", 0.5, 0.0, 0.1753], ["N", 0.6667, 0.3333, 0.1753], ["N", 0.8333, 0.6667, 0.1753], ["N", 0.8333, 0.1667, 0.1753], ["Ga", 0.0, 0.5, 0.2159], ["Ga", 0.1667, 0.8333, 0.2159], ["Ga", 0.0, 0.0, 0.2159], ["Ga", 0.1667, 0.3333, 0.2159], ["Ga", 0.3333, 0.6667, 0.2159], ["Ga", 0.3333, 0.1667, 0.2159], ["Ga", 0.5, 0.5, 0.2159], ["Ga", 0.6667, 0.8333, 0.2159], ["Ga", 0.5, 0.0, 0.2159], ["Ga", 0.6667, 0.3333, 0.2159], ["Ga", 0.8333, 0.6667, 0.2159], ["Ga", 0.8333, 0.1667, 0.2159], ["N", 0.1667, 0.6667, 0.2292], ["N", 0.3333, 1.0, 0.2292], ["N", 0.1667, 0.1667, 0.2292], ["N", 0.3333, 0.5, 0.2292], ["N", 0.5, 0.8333, 0.2292], ["N", 0.5, 0.3333, 0.2292], ["N", 0.6667, 0.6667, 0.2292], ["N", 0.8333, 1.0, 0.2292], ["N", 0.6667, 0.1667, 0.2292], ["N", 0.8333, 0.5, 0.2292], ["N", 0.0, 0.8333, 0.2292], ["N", 1.0, 0.3333, 0.2292], ["H", 0.3333, 1.0, 0.2504], ["H", 0.1667, 0.1667, 0.2504], ["H", 0.3333, 0.5, 0.2504], ["H", 0.5, 0.8333, 0.2504], ["H", 0.6667, 0.6667, 0.2504], ["H", 0.6667, 0.1667, 0.2504], ["H", 0.8333, 0.5, 0.2504], ["H", 0.0, 0.8333, 0.2504], ["H", 1.0, 0.3333, 0.2504], ["O", 0.6412, 0.7833, 0.7106], ["O", 0.6337, 0.101, 0.6974], ["O", 0.8016, 0.8523, 0.6641], ["O", 0.2599, 0.7676, 0.9046], ["Ge", 0.4358, 0.6229, 0.8807], ["O", 0.4569, 0.2003, 0.7117], ["O", 0.6694, 0.2231, 0.9178], ["O", 0.6721, 0.238, 0.7494], ["O", 0.6809, 0.8368, 0.6226], ["O", 0.206, 0.3285, 0.9629], ["O", 0.8182, 0.1373, 0.9636], ["Hf", 0.0765, 0.7287, 0.7187], ["Ge", 0.6232, 0.9521, 0.8526], ["O", 0.2549, 0.313, 0.9111], ["Ge", 0.4833, 0.5272, 0.7575], ["O", 0.3235, 0.2948, 0.669], ["Ge", 0.9614, 0.5993, 0.9313], ["Hf", 0.1526, 0.6188, 0.6461], ["O", 0.6843, 0.6526, 0.7608], ["Ge", 0.3366, 0.3212, 0.9433], ["O", 0.4643, 0.6826, 0.763], ["Ge", 0.4852, 0.6354, 0.7003], ["O", 0.9527, 0.3774, 0.7719], ["O", 0.3238, 0.9336, 0.8577], ["Ge", 0.5264, 0.1914, 0.9402], ["O", 0.4669, 0.4982, 0.7206], ["O", 0.1214, 0.6823, 0.8469], ["O", 0.3659, 0.691, 0.7083], ["O", 0.2636, 0.5615, 0.8691], ["O", 0.2466, 0.3465, 0.6186], ["O", 0.4909, 0.625, 0.6642], ["O", 0.004, 0.2743, 0.8221], ["O", 0.9929, 0.0674, 0.6238], ["O", 0.9986, 0.7629, 0.7611], ["O", 0.9755, 0.9643, 0.9603], ["O", 0.4004, 0.7182, 0.963], ["O", 0.1551, 0.9383, 0.7241], ["Ge", 0.4386, 0.0745, 0.8775], ["Hf", 0.4103, 0.8613, 0.9324], ["O", 0.8066, 0.6173, 0.9635], ["O", 0.9068, 0.2876, 0.8736], ["Ge", 0.1666, 0.641, 0.8795], ["O", 0.5236, 0.1778, 0.8065], ["O", 0.3012, 0.4237, 0.7702], ["Ge", 0.2218, 0.8427, 0.8293], ["O", 0.1044, 0.6769, 0.682], ["O", 0.1252, 0.9005, 0.8109], ["O", 0.8187, 0.3725, 0.6688], ["Ge", 0.8286, 0.654, 0.7488], ["Hf", 0.7839, 0.3501, 0.8888], ["O", 0.4773, 0.0016, 0.6217], ["O", 0.6417, 0.3392, 0.9638], ["O", 0.4128, 0.0432, 0.9142], ["O", 0.5405, 0.2564, 0.654], ["O", 0.0214, 0.5429, 0.9589], ["Ge", 0.1103, 0.1552, 0.9006], ["Ge", 0.1994, 0.2479, 0.7641], ["Ge", 0.3239, 0.9867, 0.6341], ["Ge", 0.0828, 0.9155, 0.9403], ["Ge", 0.8015, 0.2225, 0.6856], ["Ge", 0.7002, 0.4091, 0.651], ["O", 0.6982, 0.559, 0.6639], ["O", 0.9917, 0.7628, 0.9209], ["O", 0.5247, 0.3935, 0.7681], ["Ge", 0.0951, 0.0523, 0.7131], ["O", 0.8925, 0.1454, 0.6675], ["O", 0.3516, 0.1818, 0.9609], ["O", 0.8029, 0.0164, 0.8506], ["Ge", 0.3598, 0.513, 0.6383], ["O", 0.0086, 0.5125, 0.6211], ["O", 0.3202, 0.8652, 0.7969], ["O", 0.7214, 0.4254, 0.6159], ["O", 0.2, 0.213, 0.7284], ["Ge", 0.4002, 0.7664, 0.742], ["Ge", 0.6945, 0.6832, 0.6397], ["Ge", 0.4044, 0.1958, 0.6776], ["O", 0.8824, 0.5291, 0.7355], ["O", 0.6022, 0.089, 0.8688], ["Ge", 0.9275, 0.2253, 0.7897], ["O", 0.4536, 0.3755, 0.8236], ["Hf", 0.1311, 0.2267, 0.6538], ["O", 0.1963, 0.453, 0.6595], ["O", 0.6469, 0.6391, 0.9239], ["O", 0.1944, 0.8095, 0.6239], ["O", 0.8398, 0.7203, 0.6193], ["Ge", 0.4491, 0.2743, 0.7952], ["O", 0.2344, 0.7628, 0.7451], ["O", 0.1894, 0.8751, 0.9611], ["O", 0.3174, 0.0131, 0.6697], ["O", 0.4977, 0.5109, 0.8732], ["O", 0.9164, 0.9846, 0.7208], ["O", 0.4947, 0.0343, 0.9616], ["O", 0.4129, 0.6444, 0.9166], ["O", 0.4082, 0.0566, 0.7576], ["Hf", 0.5481, 0.0296, 0.7885], ["O", 0.7885, 0.4942, 0.9183], ["Ge", 0.9487, 0.1846, 0.8537], ["O", 0.4025, 0.2079, 0.8712], ["Ge", 0.8186, 0.0063, 0.6384], ["O", 0.5038, 0.3469, 0.9252], ["O", 0.0066, 0.5366, 0.8986], ["Ge", 0.5116, 0.3765, 0.8575], ["O", 0.87, 0.7221, 0.7123], ["O", 0.2702, 0.0969, 0.6188], ["O", 0.5353, 0.9442, 0.7444], ["O", 0.2675, 0.1541, 0.7832], ["O", 0.3244, 0.6409, 0.6218], ["Ge", 0.5339, 0.1091, 0.728], ["Ge", 0.8492, 0.3549, 0.7431], ["O", 0.7695, 0.1112, 0.6195], ["Hf", 0.2077, 0.9269, 0.7723], ["O", 0.6038, 0.9181, 0.9232], ["Ge", 0.5323, 0.6728, 0.9443], ["O", 0.9113, 0.3022, 0.7147], ["O", 0.1599, 0.037, 0.9136], ["O", 0.9393, 0.0924, 0.9118], ["O", 0.554, 0.7923, 0.8697], ["O", 0.542, 0.919, 0.821], ["O", 0.7527, 0.1071, 0.7889], ["O", 0.0923, 0.0639, 0.6774], ["O", 0.0937, 0.1722, 0.8648], ["O", 0.678, 0.3973, 0.8622], ["Ge", 0.6631, 0.5029, 0.941], ["O", 0.0231, 0.1616, 0.772], ["Ge", 0.8096, 0.8381, 0.7009], ["Hf", 0.7949, 0.9929, 0.9396], ["O", 0.5225, 0.5472, 0.6199], ["O", 0.4861, 0.5028, 0.9631], ["O", 0.6747, 0.8113, 0.9647]]}, "structure_after_r2scan": {"lattice_angstrom": [[9.567, 5.524, 0.0], [-9.567, 5.524, 0.0], [0.0, 0.0, 48.109]], "sites_fractional": [["Ga", 0.9949, 0.4966, 0.5829], ["Ga", 0.1629, 0.8253, 0.5839], ["Ga", 0.9962, 0.004, 0.5847], ["Ga", 0.1755, 0.3363, 0.5812], ["Ga", 0.3334, 0.667, 0.583], ["Ga", 0.3238, 0.1602, 0.584], ["Ga", 0.5039, 0.5022, 0.5822], ["Ga", 0.6676, 0.8347, 0.5832], ["Ga", 0.4976, 0.0009, 0.5836], ["Ga", 0.6662, 0.3326, 0.5816], ["Ga", 0.831, 0.6651, 0.583], ["Ga", 0.8296, 0.167, 0.5818], ["N", 0.1652, 0.6627, 0.5699], ["N", 0.3276, 0.996, 0.5699], ["N", 0.1625, 0.1641, 0.5694], ["N", 0.3385, 0.5054, 0.5688], ["N", 0.4991, 0.8337, 0.5707], ["N", 0.4933, 0.329, 0.5708], ["N", 0.6672, 0.6688, 0.569], ["N", 0.8325, 0.0003, 0.5691], ["N", 0.6623, 0.1655, 0.5688], ["N", 0.8338, 0.5015, 0.5687], ["N", 0.0008, 0.8366, 0.5718], ["N", 0.0034, 0.3332, 0.5706], ["Ga", 0.1666, 0.6664, 0.5293], ["Ga", 0.3325, 0.9994, 0.5296], ["Ga", 0.1659, 0.1655, 0.5291], ["Ga", 0.3346, 0.5014, 0.5287], ["Ga", 0.5001, 0.8336, 0.5297], ["Ga", 0.4985, 0.3323, 0.5296], ["Ga", 0.6671, 0.6675, 0.529], ["Ga", 0.8336, 0.9997, 0.5291], ["Ga", 0.6655, 0.1661, 0.5288], ["Ga", 0.8338, 0.5008, 0.5288], ["Ga", 0.0005, 0.8344, 0.5302], ["Ga", 0.0005, 0.3335, 0.5294], ["N", 0.0, 0.5, 0.5159], ["N", 0.1667, 0.8333, 0.5159], ["N", 0.0, 0.0, 0.5159], ["N", 0.1667, 0.3333, 0.5159], ["N", 0.3333, 0.6667, 0.5159], ["N", 0.3333, 0.1667, 0.5159], ["N", 0.5, 0.5, 0.5159], ["N", 0.6667, 0.8333, 0.5159], ["N", 0.5, 0.0, 0.5159], ["N", 0.6667, 0.3333, 0.5159], ["N", 0.8333, 0.6667, 0.5159], ["N", 0.8333, 0.1667, 0.5159], ["Ga", 0.0, 0.5, 0.4752], ["Ga", 0.1667, 0.8333, 0.4752], ["Ga", 0.0, 0.0, 0.4752], ["Ga", 0.1667, 0.3333, 0.4752], ["Ga", 0.3333, 0.6667, 0.4752], ["Ga", 0.3333, 0.1667, 0.4752], ["Ga", 0.5, 0.5, 0.4752], ["Ga", 0.6667, 0.8333, 0.4752], ["Ga", 0.5, 0.0, 0.4752], ["Ga", 0.6667, 0.3333, 0.4752], ["Ga", 0.8333, 0.6667, 0.4752], ["Ga", 0.8333, 0.1667, 0.4752], ["N", 0.1667, 0.6667, 0.4619], ["N", 0.3333, 1.0, 0.4619], ["N", 0.1667, 0.1667, 0.4619], ["N", 0.3333, 0.5, 0.4619], ["N", 0.5, 0.8333, 0.4619], ["N", 0.5, 0.3333, 0.4619], ["N", 0.6667, 0.6667, 0.4619], ["N", 0.8333, 1.0, 0.4619], ["N", 0.6667, 0.1667, 0.4619], ["N", 0.8333, 0.5, 0.4619], ["N", 0.0, 0.8333, 0.4619], ["N", 1.0, 0.3333, 0.4619], ["Ga", 0.1667, 0.6667, 0.4213], ["Ga", 0.3333, 1.0, 0.4213], ["Ga", 0.1667, 0.1667, 0.4213], ["Ga", 0.3333, 0.5, 0.4213], ["Ga", 0.5, 0.8333, 0.4213], ["Ga", 0.5, 0.3333, 0.4213], ["Ga", 0.6667, 0.6667, 0.4213], ["Ga", 0.8333, 1.0, 0.4213], ["Ga", 0.6667, 0.1667, 0.4213], ["Ga", 0.8333, 0.5, 0.4213], ["Ga", 0.0, 0.8333, 0.4213], ["Ga", 1.0, 0.3333, 0.4213], ["N", 0.0, 0.5, 0.4079], ["N", 0.1667, 0.8333, 0.4079], ["N", 0.0, 0.0, 0.4079], ["N", 0.1667, 0.3333, 0.4079], ["N", 0.3333, 0.6667, 0.4079], ["N", 0.3333, 0.1667, 0.4079], ["N", 0.5, 0.5, 0.4079], ["N", 0.6667, 0.8333, 0.4079], ["N", 0.5, 0.0, 0.4079], ["N", 0.6667, 0.3333, 0.4079], ["N", 0.8333, 0.6667, 0.4079], ["N", 0.8333, 0.1667, 0.4079], ["Ga", 0.0, 0.5, 0.3673], ["Ga", 0.1667, 0.8333, 0.3673], ["Ga", 0.0, 0.0, 0.3673], ["Ga", 0.1667, 0.3333, 0.3673], ["Ga", 0.3333, 0.6667, 0.3673], ["Ga", 0.3333, 0.1667, 0.3673], ["Ga", 0.5, 0.5, 0.3673], ["Ga", 0.6667, 0.8333, 0.3673], ["Ga", 0.5, 0.0, 0.3673], ["Ga", 0.6667, 0.3333, 0.3673], ["Ga", 0.8333, 0.6667, 0.3673], ["Ga", 0.8333, 0.1667, 0.3673], ["N", 0.1667, 0.6667, 0.354], ["N", 0.3333, 1.0, 0.354], ["N", 0.1667, 0.1667, 0.354], ["N", 0.3333, 0.5, 0.354], ["N", 0.5, 0.8333, 0.354], ["N", 0.5, 0.3333, 0.354], ["N", 0.6667, 0.6667, 0.354], ["N", 0.8333, 1.0, 0.354], ["N", 0.6667, 0.1667, 0.354], ["N", 0.8333, 0.5, 0.354], ["N", 0.0, 0.8333, 0.354], ["N", 1.0, 0.3333, 0.354], ["H", 0.3333, 1.0, 0.3328], ["H", 0.1667, 0.1667, 0.3328], ["H", 0.3333, 0.5, 0.3328], ["H", 0.5, 0.8333, 0.3328], ["H", 0.6667, 0.6667, 0.3328], ["H", 0.6667, 0.1667, 0.3328], ["H", 0.8333, 0.5, 0.3328], ["H", 0.0, 0.8333, 0.3328], ["H", 1.0, 0.3333, 0.3328], ["Ga", 0.9998, 0.5028, 0.9981], ["Ga", 0.1703, 0.8366, 0.9998], ["Ga", 0.9978, 0.9943, 0.9993], ["Ga", 0.1724, 0.3349, 0.9987], ["Ga", 0.3385, 0.67, 0.0005], ["Ga", 0.3337, 0.1683, 0.9983], ["Ga", 0.4998, 0.5009, 0.003], ["Ga", 0.6672, 0.8321, 0.0044], ["Ga", 0.5037, 0.0089, 0.0003], ["Ga", 0.6653, 0.3358, 0.0006], ["Ga", 0.8293, 0.6607, 0.0001], ["Ga", 0.8342, 0.1658, 0.9997], ["N", 0.1696, 0.6689, 0.0122], ["N", 0.334, 0.0036, 0.0134], ["N", 0.1647, 0.1629, 0.0121], ["N", 0.3336, 0.503, 0.0142], ["N", 0.502, 0.8406, 0.0141], ["N", 0.4963, 0.3322, 0.0142], ["N", 0.6684, 0.6644, 0.0154], ["N", 0.8375, 0.0006, 0.0141], ["N", 0.6706, 0.1715, 0.0134], ["N", 0.8342, 0.4976, 0.0139], ["N", 0.9994, 0.8285, 0.0125], ["N", 0.0036, 0.3357, 0.0112], ["Ga", 0.1667, 0.6668, 0.0533], ["Ga", 0.3334, 0.001, 0.0538], ["Ga", 0.1668, 0.1661, 0.0531], ["Ga", 0.3328, 0.5003, 0.0543], ["Ga", 0.4995, 0.8347, 0.0544], ["Ga", 0.4991, 0.3324, 0.0542], ["Ga", 0.6674, 0.6657, 0.0551], ["Ga", 0.8351, 0.001, 0.0543], ["Ga", 0.6673, 0.1674, 0.0539], ["Ga", 0.8336, 0.4994, 0.0539], ["Ga", 0.9998, 0.8326, 0.0535], ["Ga", 0.0008, 0.3342, 0.0527], ["N", 0.0, 0.5, 0.0673], ["N", 0.1667, 0.8333, 0.0673], ["N", 0.0, 0.0, 0.0673], ["N", 0.1667, 0.3333, 0.0673], ["N", 0.3333, 0.6667, 0.0673], ["N", 0.3333, 0.1667, 0.0673], ["N", 0.5, 0.5, 0.0673], ["N", 0.6667, 0.8333, 0.0673], ["N", 0.5, 0.0, 0.0673], ["N", 0.6667, 0.3333, 0.0673], ["N", 0.8333, 0.6667, 0.0673], ["N", 0.8333, 0.1667, 0.0673], ["Ga", 0.0, 0.5, 0.108], ["Ga", 0.1667, 0.8333, 0.108], ["Ga", 0.0, 0.0, 0.108], ["Ga", 0.1667, 0.3333, 0.108], ["Ga", 0.3333, 0.6667, 0.108], ["Ga", 0.3333, 0.1667, 0.108], ["Ga", 0.5, 0.5, 0.108], ["Ga", 0.6667, 0.8333, 0.108], ["Ga", 0.5, 0.0, 0.108], ["Ga", 0.6667, 0.3333, 0.108], ["Ga", 0.8333, 0.6667, 0.108], ["Ga", 0.8333, 0.1667, 0.108], ["N", 0.1667, 0.6667, 0.1213], ["N", 0.3333, 1.0, 0.1213], ["N", 0.1667, 0.1667, 0.1213], ["N", 0.3333, 0.5, 0.1213], ["N", 0.5, 0.8333, 0.1213], ["N", 0.5, 0.3333, 0.1213], ["N", 0.6667, 0.6667, 0.1213], ["N", 0.8333, 1.0, 0.1213], ["N", 0.6667, 0.1667, 0.1213], ["N", 0.8333, 0.5, 0.1213], ["N", 0.0, 0.8333, 0.1213], ["N", 1.0, 0.3333, 0.1213], ["Ga", 0.1667, 0.6667, 0.162], ["Ga", 0.3333, 1.0, 0.162], ["Ga", 0.1667, 0.1667, 0.162], ["Ga", 0.3333, 0.5, 0.162], ["Ga", 0.5, 0.8333, 0.162], ["Ga", 0.5, 0.3333, 0.162], ["Ga", 0.6667, 0.6667, 0.162], ["Ga", 0.8333, 1.0, 0.162], ["Ga", 0.6667, 0.1667, 0.162], ["Ga", 0.8333, 0.5, 0.162], ["Ga", 0.0, 0.8333, 0.162], ["Ga", 1.0, 0.3333, 0.162], ["N", 0.0, 0.5, 0.1753], ["N", 0.1667, 0.8333, 0.1753], ["N", 0.0, 0.0, 0.1753], ["N", 0.1667, 0.3333, 0.1753], ["N", 0.3333, 0.6667, 0.1753], ["N", 0.3333, 0.1667, 0.1753], ["N", 0.5, 0.5, 0.1753], ["N", 0.6667, 0.8333, 0.1753], ["N", 0.5, 0.0, 0.1753], ["N", 0.6667, 0.3333, 0.1753], ["N", 0.8333, 0.6667, 0.1753], ["N", 0.8333, 0.1667, 0.1753], ["Ga", 0.0, 0.5, 0.2159], ["Ga", 0.1667, 0.8333, 0.2159], ["Ga", 0.0, 0.0, 0.2159], ["Ga", 0.1667, 0.3333, 0.2159], ["Ga", 0.3333, 0.6667, 0.2159], ["Ga", 0.3333, 0.1667, 0.2159], ["Ga", 0.5, 0.5, 0.2159], ["Ga", 0.6667, 0.8333, 0.2159], ["Ga", 0.5, 0.0, 0.2159], ["Ga", 0.6667, 0.3333, 0.2159], ["Ga", 0.8333, 0.6667, 0.2159], ["Ga", 0.8333, 0.1667, 0.2159], ["N", 0.1667, 0.6667, 0.2292], ["N", 0.3333, 1.0, 0.2292], ["N", 0.1667, 0.1667, 0.2292], ["N", 0.3333, 0.5, 0.2292], ["N", 0.5, 0.8333, 0.2292], ["N", 0.5, 0.3333, 0.2292], ["N", 0.6667, 0.6667, 0.2292], ["N", 0.8333, 1.0, 0.2292], ["N", 0.6667, 0.1667, 0.2292], ["N", 0.8333, 0.5, 0.2292], ["N", 0.0, 0.8333, 0.2292], ["N", 1.0, 0.3333, 0.2292], ["H", 0.3333, 1.0, 0.2504], ["H", 0.1667, 0.1667, 0.2504], ["H", 0.3333, 0.5, 0.2504], ["H", 0.5, 0.8333, 0.2504], ["H", 0.6667, 0.6667, 0.2504], ["H", 0.6667, 0.1667, 0.2504], ["H", 0.8333, 0.5, 0.2504], ["H", 0.0, 0.8333, 0.2504], ["H", 1.0, 0.3333, 0.2504], ["O", 0.5961, 0.727, 0.7141], ["O", 0.5752, 0.0423, 0.7017], ["O", 0.7646, 0.7734, 0.6661], ["O", 0.253, 0.731, 0.9073], ["Ge", 0.3943, 0.5621, 0.8838], ["O", 0.4089, 0.1437, 0.7168], ["O", 0.6316, 0.2122, 0.9164], ["O", 0.6197, 0.1759, 0.7539], ["O", 0.6877, 0.8559, 0.6214], ["O", 0.2074, 0.3407, 0.9619], ["O", 0.8085, 0.1201, 0.9631], ["Hf", 0.0273, 0.6751, 0.7188], ["Ge", 0.5711, 0.8914, 0.8569], ["O", 0.2219, 0.2855, 0.9078], ["Ge", 0.4318, 0.4614, 0.7594], ["O", 0.3284, 0.2633, 0.6704], ["Ge", 0.9325, 0.5805, 0.9352], ["Hf", 0.1351, 0.5878, 0.6473], ["O", 0.6332, 0.5854, 0.7643], ["Ge", 0.3287, 0.3501, 0.9377], ["O", 0.4099, 0.6173, 0.7641], ["Ge", 0.4404, 0.5805, 0.7031], ["O", 0.8997, 0.3112, 0.7749], ["O", 0.2586, 0.9087, 0.8606], ["Ge", 0.5023, 0.1916, 0.9414], ["O", 0.4179, 0.4389, 0.7223], ["O", 0.0901, 0.6365, 0.8518], ["O", 0.3194, 0.6362, 0.7096], ["O", 0.2218, 0.5062, 0.8739], ["O", 0.2689, 0.3448, 0.6157], ["O", 0.462, 0.5755, 0.6675], ["O", 0.9351, 0.2198, 0.8252], ["O", 0.9833, 0.0591, 0.6229], ["O", 0.9521, 0.7143, 0.7617], ["O", 0.9735, 0.9527, 0.9604], ["O", 0.3802, 0.7029, 0.9628], ["O", 0.1011, 0.878, 0.7185], ["Ge", 0.3977, 0.0374, 0.879], ["Hf", 0.374, 0.8551, 0.9366], ["O", 0.809, 0.6146, 0.9627], ["O", 0.8601, 0.2407, 0.8777], ["Ge", 0.14, 0.5999, 0.8843], ["O", 0.4769, 0.1151, 0.809], ["O", 0.2517, 0.3602, 0.7728], ["Ge", 0.1729, 0.7941, 0.8335], ["O", 0.0664, 0.6273, 0.6823], ["O", 0.0642, 0.8315, 0.8137], ["O", 0.7959, 0.3126, 0.671], ["Ge", 0.7795, 0.5928, 0.7515], ["Hf", 0.7665, 0.3411, 0.8902], ["O", 0.4646, 0.9938, 0.6209], ["O", 0.6299, 0.3396, 0.9633], ["O", 0.3816, 0.0218, 0.916], ["O", 0.5262, 0.1945, 0.6592], ["O", 0.0074, 0.5267, 0.9603], ["Ge", 0.0849, 0.1228, 0.8988], ["Ge", 0.1483, 0.1835, 0.7677], ["Ge", 0.3094, 0.9705, 0.6345], ["Ge", 0.0769, 0.902, 0.9398], ["Ge", 0.745, 0.1543, 0.6894], ["Ge", 0.6807, 0.3476, 0.6523], ["O", 0.6766, 0.4942, 0.6654], ["O", 0.9954, 0.7467, 0.9213], ["O", 0.4688, 0.3217, 0.7675], ["Ge", 0.0499, 0.004, 0.7117], ["O", 0.8033, 0.055, 0.6707], ["O", 0.3443, 0.1836, 0.959], ["O", 0.7521, 0.9619, 0.8557], ["Ge", 0.3542, 0.5032, 0.6379], ["O", 0.996, 0.4969, 0.621], ["O", 0.2684, 0.8099, 0.8013], ["O", 0.689, 0.3738, 0.6176], ["O", 0.1505, 0.1474, 0.7323], ["Ge", 0.3448, 0.7032, 0.744], ["Ge", 0.6914, 0.6283, 0.6431], ["Ge", 0.3894, 0.1528, 0.6818], ["O", 0.8321, 0.4669, 0.7395], ["O", 0.5469, 0.0259, 0.8717], ["Ge", 0.8714, 0.1584, 0.7926], ["O", 0.4246, 0.3276, 0.8229], ["Hf", 0.158, 0.1984, 0.649], ["O", 0.1799, 0.4197, 0.6561], ["O", 0.6534, 0.6623, 0.9242], ["O", 0.1818, 0.797, 0.6233], ["O", 0.8284, 0.6821, 0.6202], ["Ge", 0.4048, 0.2117, 0.7962], ["O", 0.1809, 0.7034, 0.7466], ["O", 0.1916, 0.8645, 0.9606], ["O", 0.2848, 0.9765, 0.67], ["O", 0.4781, 0.4827, 0.8691], ["O", 0.8714, 0.9272, 0.7191], ["O", 0.4905, 0.0362, 0.9622], ["O", 0.3815, 0.5424, 0.9213], ["O", 0.3528, 0.9923, 0.761], ["Hf", 0.4953, 0.961, 0.7921], ["O", 0.7662, 0.4887, 0.9184], ["Ge", 0.8945, 0.1336, 0.8571], ["O", 0.3836, 0.1845, 0.8733], ["Ge", 0.8063, 0.0192, 0.6351], ["O", 0.4896, 0.3593, 0.9243], ["O", 0.9807, 0.5055, 0.9029], ["Ge", 0.4912, 0.3429, 0.8565], ["O", 0.8159, 0.6552, 0.7151], ["O", 0.2573, 0.0924, 0.621], ["O", 0.4806, 0.8799, 0.7481], ["O", 0.2176, 0.0909, 0.7871], ["O", 0.3176, 0.6313, 0.6225], ["Ge", 0.4819, 0.0476, 0.7328], ["Ge", 0.7959, 0.2915, 0.7466], ["O", 0.7966, 0.1537, 0.6189], ["Hf", 0.1523, 0.8643, 0.7762], ["O", 0.5615, 0.8615, 0.9273], ["Ge", 0.5235, 0.6832, 0.9432], ["O", 0.8535, 0.2319, 0.7186], ["O", 0.1431, 0.0122, 0.9114], ["O", 0.9161, 0.0565, 0.9117], ["O", 0.4991, 0.7396, 0.8768], ["O", 0.4888, 0.8533, 0.8253], ["O", 0.6986, 0.0338, 0.7909], ["O", 0.0641, 0.0562, 0.6775], ["O", 0.0492, 0.1282, 0.8637], ["O", 0.6604, 0.3714, 0.8609], ["Ge", 0.6476, 0.5123, 0.941], ["O", 0.9732, 0.0971, 0.7767], ["Ge", 0.7593, 0.7724, 0.7022], ["Hf", 0.7743, 0.9692, 0.94], ["O", 0.5276, 0.5493, 0.6211], ["O", 0.5042, 0.5184, 0.9645], ["O", 0.6697, 0.8055, 0.9673]]}, "definitions": "The barrier for holes is the channel's valence edge less the insulator's, and that for electrons is the insulator's conduction edge less the channel's. By our own rule, the glass's valence edge passes over one filled level for every 20 anions, which in oxides usually puts it 0.2 to 0.7 eV under the highest, and with nitrogen can put it further. Its conduction edge passes over up to as many empty levels that are spread over fewer than ten atoms.", "run_times": ["r²SCAN and HSE06 on the channel's crystal (4 atoms): 11 s on 16 vCPUs (Intel Xeon).", "melt, quench and vibrations of the glass with PET-MAD, 6 runs (105 atoms): 1,583 to 1,987 s each on 4 vCPUs (AMD EPYC).", "r²SCAN relaxation of the glass in the DFT code, 6 runs (105 atoms): 256 to 707 s each on 16 vCPUs (Intel Xeon).", "levels of the glass in the DFT code, once with HSE06 and twice with dielectric-dependent PBE0, 6 runs (105 atoms): 606 to 902 s each on 16 vCPUs (Intel Xeon).", "melt and quench of the insulator on the channel with PET-MAD, 10 runs (297 atoms): 825 to 1,916 s each on 16 vCPUs (AMD EPYC, Intel Xeon).", "r²SCAN relaxation of the stack in the DFT code, 10 runs (387 atoms): 425 to 1,431 s each on 16 vCPUs (Intel Xeon)."]}